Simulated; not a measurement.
{"formula": "Cu2O2F", "space_group": "I4/mmm", "property": "Bader charges", "method": {"name": "r²SCAN, with Bader's analysis of the density", "program": "our DFT code", "known_error": "In our tests on over 100 crystals, our DFT code's and VASP's mean charges of an element differed by 0.01 e in the median, and by about 0.3 e at most, in perchlorates, where our DFT code's match a calculation with all the electrons."}, "notes": ["A Bader charge is not an oxidation state: in a salt it's usually smaller, and in an alloy it also counts how the atoms share the space.", "Our own script averages the atoms' charges, and gives any maximum of the density on a bond between two like atoms of a non-metal or metalloid to those atoms.", "Electrons between the atoms, as in an electride, count as an atom's unless the density has a maximum there.", "The remaining notes are on the crystal's structure and ground state.", "Without a U, r²SCAN can turn an insulating oxide or halide with moments into a metal.", "r²SCAN can give a metal moments that are too large, or that the real one lacks, and can choose the wrong order."], "caution": "The crystal's structure or ground state is in some doubt; see the notes after the results.", "values": {"mean_charges_e": {"Cu": 1.38, "O": -1.03, "F": -0.7}, "mean_basin_volumes_Å3": {"Cu": 9.6, "O": 13.4, "F": 17.7}}, "structure": {"cell": {"a": 3.751, "c": 9.649}, "sites": [["Cu", "4e", 0, 0, 0.1992], ["O", "4d", 0, 0.5, 0.25], ["F", "2a", 0, 0, 0]], "relaxed_in": "r²SCAN", "starting_structure": "a calculated one from the Alexandria database"}, "ground_state": {"method": "r²SCAN", "program": "our DFT code", "energy_above_hull_meV_per_atom": 162, "magnetic_order": "antiferromagnetic"}, "notes_on_the_results": {"notes": ["The basins leave out 6% of the cell, where the density is under 0.001 electrons per bohr³.", "The remaining notes are on the crystal's structure and ground state.", "In its magnetic order, a distortion strains the crystal by up to 0.3%, which is averaged out in the structure that is given."]}, "run_times": {"this_property": ["Our DFT code, r²SCAN single point with Bader charges (10 atoms, 800 k-points, spin-polarised): 23 s on 16 vCPUs (Intel Xeon)."]}}